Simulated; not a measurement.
{"formula": "Rb2MnI2Cl4", "space_group": "I4/mmm", "property": "Bader charges", "method": {"name": "r²SCAN+U+rVV10 (U = 1.7 eV on Mn), with Bader's analysis of the density", "program": "our DFT code", "known_error": "In our tests on over 100 crystals, our DFT code's and VASP's mean charges of an element differed by 0.01 e in the median, and by about 0.3 e at most, in perchlorates, where our DFT code's match a calculation with all the electrons."}, "notes": ["A Bader charge is not an oxidation state: in a salt it's usually smaller, and in an alloy it also counts how the atoms share the space.", "Our own script averages the atoms' charges, and gives any maximum of the density on a bond between two like atoms of a non-metal or metalloid to those atoms.", "The values leave out spin–orbit coupling.", "The remaining notes are on the crystal's structure and ground state.", "In our tests on five chlorides and bromides, the gap in r²SCAN with a U was up to 1.5 eV too narrow.", "With spin–orbit coupling a gap in r²SCAN+U+rVV10 is usually too narrow, so it needn't be nearer the real one than the gap without.", "r²SCAN+U+rVV10 can choose the wrong magnetic order, or give one to a crystal that really has none."], "caution": "The crystal's structure or ground state is in some doubt; see the notes after the results.", "values": {"mean_charges_e": {"Rb": 0.88, "Mn": 1.47, "I": -0.32, "Cl": -0.65}, "mean_basin_volumes_Å3": {"Rb": 29.5, "Mn": 10.0, "I": 42.4, "Cl": 30.7}}, "structure": {"cell": {"a": 7.813, "c": 9.06}, "sites": [["Rb", "4d", 0, 0.5, 0.25], ["Mn", "2a", 0, 0, 0], ["I", "4e", 0, 0, 0.3234], ["Cl", "8h", 0.2064, 0.2064, 0]], "relaxed_in": "r²SCAN+U+rVV10 (U = 1.7 eV on Mn)", "starting_structure": "a calculated one from the Alexandria database"}, "ground_state": {"method": "r²SCAN+U+rVV10", "program": "our DFT code", "energy_above_hull_meV_per_atom": 132, "magnetic_order": "ferromagnetic"}, "notes_on_the_results": {"notes": ["The remaining notes are on the crystal's structure and ground state.", "The crystal's relaxation moved far from the starting structure."]}, "run_times": {"this_property": ["Our DFT code, r²SCAN+U+rVV10 single point with Bader charges (9 atoms, 128 k-points, spin-polarised): 85 s on 4 vCPUs (Intel Xeon)."]}}